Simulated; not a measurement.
{"formula": "Y3RhPt8", "space_group": "R3m", "property": "magnetic ground state among collinear orders", "method": {"name": "r²SCAN", "program": "dft", "known_error": "On metals with no moment on V to Ni or in an f shell in our tests, it told rightly whether a magnet has a net moment or is an antiferromagnet in 4 of 7, gave moments to 7 of 18 that have no magnetic order, and made weak magnets' moments several times too large. Its competing phases and elements may have used any of our builds. Put on one zero, their energies agreed within 0.13 meV per atom in nine of ten, but about one magnetic run in fifty ended in another state."}, "notes": ["The moments are spins alone, and a site's is that within a sphere whose radius is about 0.4 of its atom's shortest bond.", "A label such as Pt1 counts that element's sites, in the structure's order.", "The values with spin–orbit coupling rest on a further run, with no atom moved and the spins started along c. All the others leave it out.", "The magnetic orders were compared without spin–orbit coupling, which is strong on Rh, and can change which is lowest.", "r²SCAN can give a metal moments that are too large, or that the real one lacks, and can choose the wrong order."], "caution": "Some of these results are doubtful; see the notes after them.", "structure": {"cell": {"a": 5.355, "c": 26.268}, "sites": [["Y", "3a", 0, 0, 0], ["Y", "3a", 0, 0, 0.1317], ["Y", "3a", 0, 0, 0.5238], ["Rh", "3a", 0, 0, 0.6459], ["Pt", "3a", 0, 0, 0.3206], ["Pt", "3a", 0, 0, 0.8211], ["Pt", "9b", 0.1666, 0.8334, 0.4044], ["Pt", "9b", 0.1683, 0.8317, 0.9041]], "relaxed_in": "r²SCAN", "starting_structure": "a calculated one from the Alexandria database"}, "values": {"magnetic_order": "antiferromagnetic", "kind_of_order_is_decided_in_this_method": true, "net_moment_μB_per_formula_unit": 0.0, "site_moments_μB": {"Rh": [0.77, -0.77], "Pt1": [0.06, -0.06], "Pt3": [0.06, -0.06], "Pt4": [0.03, -0.03]}, "with_spin_orbit": {"sizes_of_spin_moments_μB": {"Rh": 0.64}}, "without_it_on_the_same_k_points": {"sizes_of_spin_moments_μB": {"Rh": 0.74}}, "list_of_orders": [{"order": "the ground state's order (spins opposed in none of the Rh–Rh pairs at 5.35 Å and all at 9.29 Å)", "energy_meV_per_magnetic_atom": -5.3}, {"order": "parallel spins", "energy_meV_per_magnetic_atom": 0}, {"order": "spins opposed in 1/3 of the Rh–Rh pairs at 5.35 Å and 1/3 at 9.29 Å (0.6 μB on Rh)", "energy_meV_per_magnetic_atom": 10.5}, {"order": "spins opposed in 2/3 of the Rh–Rh pairs at 5.35 Å and 1/3 at 9.29 Å (0.5 μB on Rh)", "energy_meV_per_magnetic_atom": 17.3}]}, "ground_state": {"method": "r²SCAN", "program": "dft", "energy_above_hull_meV_per_atom": 86}, "notes_on_the_results": {"notes": ["By their coarse meshes of k-points, the list's energies can be several meV off.", "Spins are parallel out to 5.35 Å, and opposed in half of the Rh–Rh pairs at 9.28 Å and in half at 10.71 Å. The spins form alternating (001) layers, 8.8 Å apart.", "This is the lowest state found from six collinear starts. The list's distances and energies, per Rh, are from rougher runs with fewer k-points, on the structure relaxed from parallel spins. With the full k-points, and relaxed only where that promised a gain, this state lies 6.2 meV per Rh below parallel spins. Relaxing this order promised next to no gain, so its structure is the one to which the parallel start relaxed. The list leaves out further states, from +18.1 up."]}}